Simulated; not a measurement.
{"formula": "Li2SrBe4O6", "space_group": "P4/ncc", "property": "Bader charges", "method": {"name": "r²SCAN, with Bader's analysis of the density", "program": "our DFT code", "known_error": "In our tests on over 100 crystals, our DFT code's and VASP's mean charges of an element differed by 0.01 e in the median, and by about 0.3 e at most, in perchlorates, where our DFT code's match a calculation with all the electrons."}, "notes": ["A Bader charge is not an oxidation state: in a salt it's usually smaller, and in an alloy it also counts how the atoms share the space.", "Our own script averages the atoms' charges, and gives any maximum of the density on a bond between two like atoms of a non-metal or metalloid to those atoms.", "The remaining notes are on the crystal's structure and ground state.", "The gap in r²SCAN is typically 20 to 30% too narrow, by our tests."], "values": {"mean_charges_e": {"Li": 0.89, "Sr": 1.61, "Be": 1.75, "O": -1.73}, "mean_basin_volumes_Å3": {"Li": 3.0, "Sr": 16.4, "Be": 1.3, "O": 14.3}}, "structure": {"origin_choice": 2, "cell": {"a": 7.15, "c": 8.895}, "sites": [["Li", "8f", 0.131, 0.869, 0.25], ["Sr", "4c", 0.25, 0.25, 0.1526], ["Be", "16g", 0.0309, 0.6194, 0.0782], ["O", "8f", 0.5916, 0.4084, 0.25], ["O", "16g", 0.0036, 0.6622, 0.5421]], "relaxed_in": "r²SCAN", "starting_structure": "a calculated one from the Open Quantum Materials Database"}, "ground_state": {"method": "r²SCAN", "program": "our DFT code", "energy_above_hull_meV_per_atom": 0, "magnetic_order": "none"}, "run_times": {"this_property": ["Our DFT code, r²SCAN single point with Bader charges (52 atoms, 96 k-points): 17 s on 16 vCPUs (Intel Xeon)."]}}